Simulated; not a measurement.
{"material": "amorphous Sb₄₅Ag₅Se₅₀", "nominal_atomic_percent": {"Ag": 5.0, "Sb": 45.0, "Se": 50.0}, "how_its_cells_were_made": "The learned potential PET-MAD-S 1.6 cooled 6 melts of about 100 atoms (starting temperature 1000 to 1200 K) at 8.2 to 9.3 K/ps, under 1 GPa and with its pressure corrected to DFT's, to 45% of their starting temperature, and then to 300 K in a few ps. VASP, in r²SCAN+rVV10 without spin, then relaxed each glass's atoms and volume at 0 K. The melts were cooled under a load, which was chosen to bring six trial glasses near their measured densities. So fast a quench leaves more disorder than a real glass has, and the composition may really crystallise or unmix.", "cell": "Number 5 of 6. One cell's values scatter about the glass's.", "atoms_in_the_cell": {"Ag": 5, "Sb": 45, "Se": 50}, "structure": {"method": "A learned potential's quench, last relaxed in r²SCAN+rVV10 by our DFT code.", "cubic_cell_side_angstrom": 14.463, "positions_angstrom": {"Ag": [[6.85, 11.35, 9.91], [13.39, 4.82, 5.79], [6.72, 1.45, 3.72], [7.32, 5.15, 13.62], [10.07, 0.03, 12.78]], "Sb": [[12.37, 10.83, 2.25], [8.55, 8.62, 6.62], [5.61, 8.35, 10.94], [14.05, 12.41, 12.72], [6.24, 9.11, 3.05], [7.51, 6.92, 1.69], [12.58, 2.69, 13.69], [2.59, 5.73, 12.53], [5.89, 7.82, 5.65], [3.18, 2.1, 5.67], [4.04, 13.39, 8.34], [9.96, 1.06, 9.05], [6.75, 1.3, 14.3], [1.04, 5.72, 8.71], [5.85, 10.74, 13.96], [6.94, 1.53, 7.97], [7.69, 11.27, 7.31], [8.51, 10.74, 3.79], [3.25, 0.14, 11.61], [3.37, 8.87, 2.24], [5.04, 10.06, 7.31], [9.86, 7.64, 0.15], [9.87, 3.69, 14.43], [12.62, 8.78, 13.04], [13.54, 7.01, 3.78], [13.59, 2.61, 10.05], [9.37, 10.57, 10.94], [13.51, 0.05, 8.65], [13.23, 5.96, 10.65], [1.89, 5.17, 1.96], [9.45, 6.51, 3.75], [13.89, 9.12, 6.94], [5.32, 4.55, 9.49], [1.54, 9.51, 10.82], [7.81, 7.53, 9.16], [3.04, 10.95, 5.4], [2.94, 13.85, 2.94], [3.45, 3.27, 14.03], [13.75, 12.81, 5.03], [12.27, 1.5, 2.97], [0.91, 14.13, 0.22], [2.94, 5.89, 6.11], [9.57, 3.49, 6.1], [11.56, 13.6, 10.58], [9.33, 13.35, 1.23]], "Se": [[13.47, 8.71, 10.49], [4.59, 6.81, 8.55], [1.09, 12.04, 10.56], [8.42, 1.14, 5.74], [11.07, 3.21, 9.95], [11.18, 10.93, 12.93], [4.05, 6.37, 2.69], [12.17, 0.23, 14.4], [5.55, 5.84, 11.83], [12.76, 6.87, 7.37], [11.37, 12.65, 3.82], [4.83, 3.97, 6.24], [4.94, 11.43, 11.67], [1.0, 8.23, 5.06], [9.53, 10.43, 1.46], [11.55, 0.66, 7.05], [1.08, 1.25, 12.57], [11.95, 9.08, 4.16], [1.77, 9.06, 8.26], [7.4, 8.88, 12.92], [0.57, 7.41, 1.59], [7.58, 13.06, 3.14], [2.71, 0.99, 9.2], [8.54, 1.5, 1.79], [7.93, 13.07, 13.51], [3.77, 9.0, 14.19], [5.18, 0.24, 6.38], [14.28, 0.86, 4.48], [7.9, 4.52, 4.41], [6.5, 14.11, 9.71], [13.72, 3.17, 1.55], [0.42, 11.69, 2.98], [11.16, 5.99, 1.76], [11.01, 11.58, 9.12], [2.0, 13.04, 6.49], [5.79, 3.78, 0.7], [9.72, 5.72, 12.73], [10.08, 8.18, 10.28], [2.42, 4.19, 10.43], [1.4, 4.34, 4.55], [3.49, 13.49, 0.42], [8.56, 2.26, 12.56], [14.27, 5.64, 12.97], [4.83, 2.17, 12.08], [0.24, 10.1, 13.86], [0.13, 3.44, 7.77], [7.96, 4.99, 9.0], [4.17, 1.78, 3.24], [11.52, 3.68, 4.37], [4.68, 12.14, 3.78]]}}, "density": {"method": "The volume that VASP's r²SCAN+rVV10 gave after the learned potential's quench.", "known_error": "It was about 4% under the measured density in 32 chalcogenide glasses and films.", "g_per_cm3": 5.47}, "thermal_conductivity": {"method": "Calculated by the harmonic theory of Allen and Feldman, in r²SCAN+rVV10 without spin, by our plane-wave PAW DFT code. That relaxed the cell's atoms again at its volume, to 0.003 eV/Å, and found its force constants by perturbation theory, at 420 eV and Γ. They were interpolated to 4×4×4 wavevectors, with the long-ranged forces of the Born charges. A mode's diffusivity sums its couplings to the others by the heat flux, and we gave that sum's delta function a Gaussian's standard deviation of 0.32 meV, which is four spacings of the lower half of the modes. The modes have Bose–Einstein statistics, and the structure is frozen at every temperature. Anharmonicity, the long free paths of sound waves, any electrons' heat and a film's interfaces are left out.", "known_error": "It usually reads low, and it failed its check on changes. For about 35 chalcogenide glasses and films at room temperature, it gave a median of about 0.75 of the measured value, and 0.6 to 1.15 for eight in ten. Most bulk selenides read about 0.7, as did Ge₂Sb₂Te₅, the best-measured film, while one laboratory's films and two Te-rich glasses mostly read high. It followed the changes among bulk Ge–Ga–Se glasses, but among like tellurides it did worse than assuming none. Other temperatures are unchecked, and many such glasses soften or crystallise below 600 K.", "at_300_k_w_per_m_k": 0.168, "along_x_y_and_z_at_300_k_w_per_m_k": [0.167, 0.169, 0.169], "by_temperature_w_per_m_k": {"100 K": 0.153, "150 K": 0.162, "200 K": 0.165, "250 K": 0.167, "300 K": 0.168, "400 K": 0.169, "500 K": 0.17, "600 K": 0.17}}, "dielectric_response": {"method": "Perturbation theory in r²SCAN+rVV10 by our DFT code, on one shifted k-point, with the ions' part from the harmonic modes at Γ. One soft mode can dominate that part in a cell.", "known_error": "These weren't checked against measurements, and defect levels in a quenched cell's gap can inflate them. In 99 chalcogenide cells the electronic constant was a median 6% above that of a method in VASP, and the static one 9%. In this cell, the program warned that the k-points may be too few for this response.", "electronic_dielectric_constant": 15.0, "static_dielectric_constant": 32.5, "mean_born_charges_e": {"Ag": 0.94, "Sb": 2.35, "Se": -2.21}}, "run_times": ["r²SCAN+rVV10 relaxation, perturbation theory with a field and Allen–Feldman sums in our DFT code (100 atoms): 3,759 s on 16 vCPUs (AMD EPYC)."]}